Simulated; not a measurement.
{"formula": "Sn2O3", "space_group": "R-3", "property": "point defect", "of": {"defect": "N on O's site"}, "method": {"name": "HSE06 supercell at one k-point, with the atoms held where r²SCAN+rVV10 left them after a search in PBEsol, and corrected for its size", "program": "VASP 6.6.1, with our DFT code for the band gap and the permittivities, and pydefect 0.10.1 for the correction", "known_error": "Only two deep acceptors' levels were checked, which were 0.06 and 0.13 eV deeper than measured; it binds localised holes less deeply than our study in r²SCAN, by up to 2 eV in the widest gaps."}, "notes": ["Charges from +1 to −1 were calculated, in a supercell of 60 atoms whose images lie 10.6 Å apart. There, at one mean-value k-point, away from Γ, VASP relaxed ten defect structures with PBEsol, and then, with r²SCAN+rVV10, the best at each charge that the defect held. A relaxation stops, often at its first step in the second functional, once it is predicted to gain under 4 meV more in the first or 8 meV in the second, and that gain is counted. One that runs out of steps may have up to 50 meV left. The size correction (after Kumagai and Oba) uses a static permittivity of 7.6 to 10.1 by axis.", "VASP then ran HSE06 on four of the defect's structures and on the perfect cell, with the atoms held. Those are the states that were stable in r²SCAN or might become so, and the hybrid hasn't tested any other charge. The valence-band top is the perfect cell's highest level, moved by r²SCAN's step from its k-point to the true top, and the gap of 3.2 eV is HSE06's by our DFT code. These values leave out spin–orbit coupling, which hardly changes the ground state's gap.", "Only the nearest neighbours are listed, so longer bonds may be left out.", "The remaining notes are on the crystal's structure and ground state.", "The gap in r²SCAN+rVV10 is typically 20 to 30% too narrow, by our tests."], "caution": "Some of these results are doubtful; see the notes after them.", "structure": {"cell": {"a": 5.314, "c": 20.602}, "sites": [["Sn", "6c", 0, 0, 0.1072], ["Sn", "6c", 0, 0, 0.3331], ["O", "18f", 0.0009, 0.3472, 0.0541]], "relaxed_in": "r²SCAN+rVV10", "starting_structure": "a calculated one from the Open Quantum Materials Database"}, "values": {"host_band_gap_eV": 3.21, "stable_charges": [1, -1], "further_charges_may_be_stable": true, "transition_levels": [{"charges": "+1/-1", "above_valence_band_eV": 0.64, "below_conduction_band_eV": 2.57}]}, "ground_state": {"method": "r²SCAN+rVV10", "program": "our DFT code", "energy_above_hull_meV_per_atom": 85, "magnetic_order": "none"}, "notes_on_the_results": {"notes": ["As the Fermi level rises through the gap, the defect's charge goes from +1 to −1. (+1/−1) lies 0.64 eV above the valence-band top and 2.57 eV below the conduction-band bottom. It takes more than one electron at once, but there the charge 0 lies 0.03 eV higher, so near that a negative U isn't shown.", "Counting from the valence-band top, the study from r²SCAN+rVV10's energies, in the same gap, has (+1/0) unsettled at 0.04 eV; (0/−1) at 0.92 eV. That study's energy at a charge of 0 isn't plain r²SCAN's, whose self-interaction tends to spread a carrier. The trapped hole's energy is taken from its orbital, as calculated in the same structure without that carrier.", "At a charge of −1, it has 3 Sn at 2.05 to 2.09 Å, where O had 3 Sn at 2.06 to 2.14 Å. At a charge of +1, it has 3 Sn at 2.01 to 2.10 Å, where O had 3 Sn at 2.06 to 2.14 Å, and lies 0.4 Å off the site, and one Sn atom has moved 1.4 Å off its site.", "With self-interaction taken out, the study in r²SCAN traps a hole 0.92 eV from the valence-band top, at a charge of 0. Methods can differ by half an eV or more on such a carrier, even on one structure.", "HSE06 often makes so wide a gap too narrow, by a few tenths of an eV or, in the widest, by over 2 eV, so levels may lie further from one edge or both than is given, and one just inside the true gap may be missed.", "The remaining notes are on the crystal's structure and ground state.", "Only estimates put some other structures of this formula higher, so one may still be lower. They rest partly on a stored DFT result in our DFT code's r²SCAN, shifted by a fit to the scale of our DFT code's r²SCAN+rVV10, and partly on a structure that a learned potential relaxed, and DFT didn't."]}, "run_times": {"this_property": ["Our DFT code, r²SCAN single point, 2 runs (10 atoms): 5 s (81 k-points) and 8 s (245 k-points) on 4 vCPUs (Intel Xeon).", "Our DFT code, r²SCAN single point with band energies, 4 runs (10 atoms): from 4 s (128 k-points, bands at 4 k-points) to 9 s (81 k-points, bands at 69 k-points) on 4 vCPUs, summing to 27 s.", "Our DFT code, HSE06 single point with band energies (10 atoms, 81 k-points, bands at 3 k-points): 69 s on 16 vCPUs (AMD EPYC).", "Our DFT code, r²SCAN DFPT Γ-point phonons, permittivity and Born charges with their ground state (10 atoms, 81 k-points, further k-points of its own for the field's response): 35 s on 4 vCPUs (Intel Xeon 6975P-C).", "pydefect, finite-size charge corrections, 25 runs: 2 to 3 s each on 4 vCPUs, summing to 65 s.", "Its runs, timed or not, include those on the perfect crystal, and the semilocal search for the defect's structures."]}}